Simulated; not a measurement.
{"series": "CCCC(CF2)O*, on the clean faces of conductors", "what_changes": "the face", "about": "These values are gathered from the members' own records, and the series may have further members that aren't given here. A pair of members is compared in the methods that have both. The methods disagree on it if two put it in opposite orders, each by more than any stated margin, and it's otherwise too close to tell if one is within that margin. Signs are counted likewise. A percentage is null where the mean size is within the margin. Agreement between methods doesn't show that they're right.", "quantities": [{"quantity": "the energy of 5 CH4(g) + H2O(g) + 2 HF(g) → CCCC(CF2)O* + 12 H2(g), in eV", "methods_and_checks": ["Plane-wave PAW DFT. rev-vdW-DF2 made the structures and vibrations, from starts that learned potentials proposed, and r²SCAN+rVV10, optB88-vdW and RPBE are single points on those structures. optB88-vdW is close kin to rev-vdW-DF2, so their agreement shows little, and RPBE has no dispersion, so it binds large fragments too weakly. A star marks what is adsorbed. Each fragment is alone in its cell on a clean face, where a film that grows is crowded and rough. Energies are electronic, with no zero-point energy unless they say so. Against 9 binding energies of H, O and small molecules on Ru, Rh and Ir, derived from measurements, the mean absolute error was 0.33 eV (29% of the mean size) in rev-vdW-DF2, 0.49 (43%) in r²SCAN+rVV10, 0.33 (29%) in optB88-vdW and 0.29 (25%) in RPBE. In rev-vdW-DF2, all of them were too strong. RPBE's error is mostly that of NH₃ and two alkanes, which it binds too weakly or not at all. In rev-vdW-DF2, 7 differences between them of over 0.2 eV (0.61 on average) were 25% off, and 100% had the right sign. So rev-vdW-DF2 missed our pass mark (0.2 eV and 25%, with differences under 50% off and 85% right in sign). Trends between faces are barely tested. No measured case had a halogen, a precursor or a large ligand, or was on Mo or a compound."], "members": [{"member": "η₂-CuAl(001)", "rev-vdW-DF2": 8.71, "r²SCAN+rVV10": 9.57, "optB88-vdW": 8.33, "RPBE": 10.68}, {"member": "θ-CuAl₂(001)", "rev-vdW-DF2": 8.14, "r²SCAN+rVV10": 9.12, "optB88-vdW": 7.75, "RPBE": 9.97}, {"member": "θ-CuAl₂(101)", "note": "It moves an atom of the slab by 0.94 Å, so it doesn't simply lie on the face as that was cut.", "rev-vdW-DF2": 9.29, "r²SCAN+rVV10": 10.07, "optB88-vdW": 9.05, "RPBE": 10.97}], "agreement": {"margin": 0.05, "all methods but RPBE": {"on_each_member's_sign": {"agree": 3, "disagree": 0}, "on_each_pair's_order": {"agree": 3, "disagree": 0}}, "all methods": {"on_each_member's_sign": {"agree": 3, "disagree": 0}, "on_each_pair's_order": {"agree": 3, "disagree": 0}}, "r²SCAN+rVV10 against rev-vdW-DF2": {"on_each_member's_sign": {"agree": 3, "disagree": 0}, "on_each_pair's_order": {"agree": 3, "disagree": 0}, "mean_difference": 0.873, "mean_absolute_difference_as_percent_of_the_mean_size": 10.0, "mean_absolute_difference_in_changes_between_members_as_percent_of_their_mean_size": 17.4}, "optB88-vdW against rev-vdW-DF2": {"on_each_member's_sign": {"agree": 3, "disagree": 0}, "on_each_pair's_order": {"agree": 3, "disagree": 0}, "mean_difference": -0.337, "mean_absolute_difference_as_percent_of_the_mean_size": 3.9, "mean_absolute_difference_in_changes_between_members_as_percent_of_their_mean_size": 13.0}, "RPBE against rev-vdW-DF2": {"on_each_member's_sign": {"agree": 3, "disagree": 0}, "on_each_pair's_order": {"agree": 3, "disagree": 0}, "mean_difference": 1.83, "mean_absolute_difference_as_percent_of_the_mean_size": 21.0, "mean_absolute_difference_in_changes_between_members_as_percent_of_their_mean_size": 25.2}}}]}